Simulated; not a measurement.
{"step": "Rh(acac)(CO)2* → Rh(acac)(CO)* + CO*", "covered_by": "O*, 8 in the cell, or 5.1 a nm²", "abbreviations": {"acac": "acetylacetonate, C5H7O2"}, "face": "Rh(111)", "about": "Part of a network of reactions for the thermal atomic layer deposition of Rh on itself. The slab was cut from the crystal at rev-vdW-DF2's lattice (a = 3.811 Å), and is 6.6 Å thick, with its lowest 50% of atoms held. In rev-vdW-DF2's tests of this slab with Cl, CO and an adatom, a finer k-mesh than the energies' moved an energy of adsorption by up to 0.01 eV (0.6%), a wider cell (where the site was the same) by 0.04 eV (2.1%), and more held layers by 0.06 eV (3.0%), where the percentages are of those energies' mean size. The clean slab has no moment in rev-vdW-DF2, but r²SCAN+rVV10 has a magnetic state that is 3 meV an atom lower, which isn't used.", "method": "Plane-wave PAW DFT in our DFT code. rev-vdW-DF2 made the structures and vibrations, from starts that learned potentials proposed, and r²SCAN+rVV10, optB88-vdW and RPBE are single points on those structures. optB88-vdW is close kin to rev-vdW-DF2, so their agreement shows little. RPBE has no dispersion, so it binds large fragments too weakly, to the slab and to each other. A star marks what is adsorbed. Energies are electronic, with no zero-point energy unless they say so. PET-MAD ran with D3 dispersion. The slab is Rh100, with its lowest 50 atoms held, in a cell of 1.57 nm² by 25 Å, with a dipole correction. Its k-mesh is 2×2 shifted for structures and 3×3 for energies, which are extrapolated from a Gaussian smearing of 0.2 eV. Each energy had a search for lower electronic states. rev-vdW-DF2's also tested for a magnet, and the other methods have spin only where it found one. In a bond or a structure the slab's atoms are marked (s) and the layer's (l), and z is from the slab's highest atom under the layer alone. Atoms count as bonded within 1.22 times the sum of their covalent radii plus 0.1 Å, and hollows of different stacking aren't told apart. Wavenumbers are with the slab held still, so by the reduced mass the stretch of a bond to one of its atoms is too low, by up to about half where that atom is much the lighter. The layer is held still too, so the stretch of a heavy atom's bond to one of its light atoms can be several times too low. The layer's copies are spectators, and whatever the equation names is added to them. Every structure has that same count, which stay whole on the slab but are arranged anew, and its energy is taken against the layer alone, as its own search arranged it, which needn't be the lowest way. What is added can squeeze the spectators into the rest of a small cell, which can cost more than on a wide face at this coverage. Only a metal atom that is added, bare or in a complex, may bond to spectators, and not if one of its ligands is their like. Any other bond to one counts as another species, and so as another step. Whether such a layer would form, or last at a process's temperature, isn't tested here. Each reactant and product is at its lowest found, in a cell of its own with the whole layer. But Rh(acac)(CO)2* was sought by landing the free molecule, so a lower form may lie behind a barrier. A path may pass through such a form, and the values still count from the given one.", "the_layer_alone_in_rev-vdW-DF2": {"copies_by_their_bonds": {"O to 3 Rh": 8}}, "search": "The learned potential PET-MAD began 18 scans and 40 guesses with the bonds half made, tried tops in 80 further arrangements of the spectators, and refined the lowest. DFT tried 3 of its lowest paths, and a lower one may exist. Moves between sites, of the spectators too, are taken to be faster than the step.", "known_errors": ["Against 15 barriers of small molecules on Ru, Rh, Ir and NiAl, derived from measurements (three are those of functionals that match molecular beams, one of them RPBE), the mean absolute error was 0.41 eV (46% of the mean size) in rev-vdW-DF2, 0.50 (55%) in r²SCAN+rVV10, 0.35 (39%) in optB88-vdW and 0.16 (18%) in RPBE. On average rev-vdW-DF2 put the 7 from the gas 0.56 eV (77%) too low, the 5 splittings on the surface 0.29 eV (31%) too low and the 3 recombinations 0.28 eV (22%) too high. In rev-vdW-DF2, 29 differences between them of over 0.2 eV (0.87 on average) were 58% off, and 86% had the right sign. So rev-vdW-DF2 missed our pass mark (0.2 eV and 25%, with differences under 50% off and 85% right in sign). RPBE met it. Trends between faces are barely tested. No measured case had a halogen, a precursor or a large ligand, or was on Mo or a silicide.", "In all 26 whole reactions that were checked against tabulated enthalpies (of metal halides, carbonyls and RuO₄), all four methods put the way from the gaseous precursor to the film too far uphill, by a mean 1.6 to 1.9 eV a molecule (47% to 57% of the mean size). Their spread doesn't show this error, and how it's shared among the steps is unknown.", "That check is of clean faces. Among spectators only two values were checked, water's binding among O on Ru and CO's barrier to burning among O on Rh (with 0.44 of a layer, against the measured 0.5), and the mean absolute error was 0.18 eV (20% of the mean size) in rev-vdW-DF2, 0.33 (37%) in r²SCAN+rVV10, 0.18 (21%) in optB88-vdW and 0.27 (30%) in RPBE. These are too few for a pass.", "A lower arrangement may exist. A fragment that is no step's reactant has seldom had such a start.", "Of 161 random states and tops on covered faces, a search twice as long from another seed found one lower by over 0.1 eV for 29 (18%), by 1.12 eV at most, and only a higher one for 25. It found one for 1 of the 2 that had none.", "In 14 random cases with no spin in the narrower cells, VASP's r²SCAN+rVV10 gave the saddles' heights over their two ends within 0.008 eV of this program's on average (1.0% of their mean size), and 0.04 eV at worst."], "outcome": "The top is a saddle that was converged on DFT's forces, with a negative curvature along its mode. DFT relaxations from its two sides gave the structures before and after it. Those could stop at 0.05 eV/Å, so either may be a shelf and no true minimum.", "top_above_the_reactants_eV": {"covered": {"rev-vdW-DF2": 0.48, "r²SCAN+rVV10": 0.5, "optB88-vdW": 0.48, "RPBE": 0.46, "range": "0.04 eV, 8% of their mean size (0.02 eV without RPBE)"}, "clean": {"rev-vdW-DF2": 0.24, "r²SCAN+rVV10": 0.23, "optB88-vdW": 0.25, "RPBE": 0.24}}, "top_above_the_free_molecule_eV": {"covered": {"rev-vdW-DF2": -2.07, "r²SCAN+rVV10": -2.71, "optB88-vdW": -2.15, "RPBE": 0.57, "range": "3.28 eV, 175% of their mean size (0.64 eV without RPBE)", "signs": "differ, but only by RPBE's"}, "clean": {"rev-vdW-DF2": -3.03, "r²SCAN+rVV10": -3.71, "optB88-vdW": -3.02, "RPBE": -0.44}}, "rise_of_the_top_from_the_clean_face_eV": {"rev-vdW-DF2": 0.97, "r²SCAN+rVV10": 1.01, "optB88-vdW": 0.87, "RPBE": 1.01, "range": "0.14 eV, 15% of their mean size (0.14 eV without RPBE)", "signs": "agree"}, "entrance": "PET-MAD pressed the molecule through the layer onto the slab and lifted it off in several ways, and DFT relaxed only the highest point of the lowest one or two, with the height of its centre held and springs that keep its bonds from stretching far, which can raise it. A point whose layer then moved by over 0.8 Å is passed over, so the easiest way in may be lower. It lay 3.4 Å from the slab, and at -0.74 eV against the free molecule in rev-vdW-DF2. So no clear barrier over the gas was seen, but the potential may hide one further in.", "rates": {"about": "By transition-state theory, at kT/h over the highest in free energy of the top and the two sides, with no tunnelling, diffusion or count of equivalent paths. Where two fragments meet, a constant is per site, and is to be multiplied by both coverages. The adsorbate's atoms vibrate harmonically on a rigid slab, with imaginary modes and those under 50 cm⁻¹ raised to that, which understates the entropy of what is loosely bound. They leave out the layer's own vibrations and the entropy of its arrangements. The products apart have no energy here, so no rise to them is counted.", "°C": [200, 300, 400], "forward": {"rev-vdW-DF2_zero_point_change_to_the_top_eV": -0.02, "rev-vdW-DF2_prefactor_over_the_top_at_300_°C_per_s": "9.2e+12", "log10_rate_constant_per_s": {"rev-vdW-DF2": [8.1, 9.0, 9.6], "r²SCAN+rVV10": [7.8, 8.7, 9.4], "optB88-vdW": [8.0, 8.9, 9.6], "RPBE": [8.2, 9.1, 9.7], "range": [0.4, 0.4, 0.3], "range_without_RPBE": [0.3, 0.3, 0.2]}}, "from_the_gas": {"about": "Of an ideal gas that is trapped at every collision, and then either leaves or takes this step, on 15 sites a nm². It assumes a free way to where the path begins, which may be a ready hole in the layer, so the real chance may be orders of magnitude lower.", "collisions_per_site_and_s_at_10_Pa": [5000.0, 4600.0, 4200.0], "log10_chance_per_collision_if_the_way_in_is_free": {"rev-vdW-DF2": [0.0, 0.0, 0.0], "r²SCAN+rVV10": [0.0, 0.0, 0.0], "optB88-vdW": [0.0, 0.0, 0.0], "RPBE": [-12.9, -11.7, -10.9], "range": [12.9, 11.7, 10.9], "range_without_RPBE": [0.0, 0.0, 0.0]}}}, "in_rev-vdW-DF2": {"apart": {"Rh(acac)(CO)2*": "Rh to 3 Rh; C to 1 Rh (×3)"}, "along_the_path": {"before": {"eV_against_the_top_on_the_structures_mesh": -0.41, "parting_Rh1–C16_Å": 2.02, "bonded": "Rh to 3 Rh; C to 1 Rh (×3)"}, "top": {"eV_against_the_top_on_the_structures_mesh": 0.0, "parting_Rh1–C16_Å": 2.82, "bonded": "Rh to 3 Rh; C to 1 Rh (×2); C to 2 Rh"}, "after": {"eV_against_the_top_on_the_structures_mesh": -0.13, "parting_Rh1–C16_Å": 3.29, "bonded": "Rh to 3 Rh; C to 1 Rh (×2); C to 3 Rh"}}, "at_the_top": {"bonds_to_the_slab_Å": {"Rh1–Rh(s)": [2.46, 2.68, 2.71], "C8–Rh(s)": [2.28], "C16–Rh(s)": [1.88, 2.45], "C18–Rh(s)": [1.99]}, "own_bonds_Å": {"C2–C6": 1.5, "Rh1–O7": 2.05, "C6–O7": 1.27, "C6–C8": 1.45, "C8–C10": 1.47, "C10–C11": 1.5, "Rh1–O15": 2.09, "C10–O15": 1.27, "C16–O17": 1.16, "Rh1–C18": 2.0, "C18–O19": 1.17}, "bader_charge_e": -0.01, "bader_charges_e": {"Rh1": 0.62, "C2": 0.01, "C6": 0.78, "O7": -1.06, "C8": -0.13, "C10": 0.79, "C11": 0.01, "O15": -1.05, "C16": 0.89, "O17": -1.07, "C18": 0.85, "O19": -1.06}, "work_function_eV": {"the_layer_alone": 6.08, "with_it": 5.38}, "wavenumbers_cm-1": "195i 47 53 67 77 84 109 121 153 156 163 177 182 206 215 233 244 261 281 357 388 400 418 432 441 449 509 575 608 662 830 895 930 973 984 992 1004 1148 1200 1333 1338 1340 1394 1398 1417 1423 1451 1482 1848 1916 2931 2941 3000 3017 3030 3045 3065", "to_the_nearest_spectators_Å": ["H9–O(l) 2.52", "H4–O(l) 2.57", "O7–O(l) 2.96"], "structure_Å": "Rh1 0.00 0.00 2.07; C2 -3.88 -1.35 3.39; H3 -3.85 -1.23 4.49; H4 -4.88 -1.06 3.04; H5 -3.69 -2.41 3.17; C6 -2.80 -0.49 2.81; O7 -1.62 -0.95 2.88; C8 -3.12 0.85 2.35; H9 -4.15 1.15 2.56; C10 -2.15 1.88 2.74; C11 -2.68 3.21 3.22; H12 -2.81 3.14 4.31; H13 -3.65 3.45 2.77; H14 -1.95 4.01 3.02; O15 -0.91 1.69 2.90; C16 0.99 -2.62 1.74; O17 1.13 -2.97 2.84; C18 1.86 0.73 2.14; O19 2.56 1.01 3.03; Rh(s) 0.56 -1.75 0.12; Rh(s) -0.82 0.60 -0.18; Rh(s) 1.82 0.61 0.15; Rh(s) -3.41 0.57 0.11; Rh(s) 1.85 -4.11 0.00; O(l) -6.09 2.11 1.26; O(l) -6.13 -2.45 1.27; O(l) -2.20 -3.32 1.21"}}, "notes": ["In RPBE the reactant lies above the free molecule at this structure, so barriers and rates from that state mean little there."], "run_times": ["a search for a fragment's layers with the learned potential PET-MAD (133 atoms): 1,316 s on 16 vCPUs (AMD EPYC).", "anneals by molecular dynamics, and relaxations with a learned potential, and not DFT (108 atoms): 112 s on one shared H100.", "relaxations with a learned potential, and not DFT (108 atoms): 1 s on one shared H100.", "rev-vdW-DF2 relaxation of a slab in our DFT code, 4 runs (108 atoms): 73 to 109 s each on 16 vCPUs (AMD EPYC).", "rev-vdW-DF2 single point on a slab in our DFT code, with a search for lower electronic states, 4 runs (108 to 127 atoms): 47 to 1,320 s each on 16 vCPUs (AMD EPYC).", "a search for a fragment's poses with the learned potential PET-MAD (119 atoms): 940 s on 16 vCPUs (AMD EPYC).", "a search for a step's saddles with the learned potential PET-MAD, 2 runs (119 to 127 atoms): 701 to 1,088 s each on 16 vCPUs (AMD EPYC).", "a search for a fragment's poses among spectators with the learned potential PET-MAD (127 atoms): 1,226 s on 16 vCPUs (AMD EPYC).", "rev-vdW-DF2 search for a saddle and its ends in our DFT code, with the learned potential PET-MAD choosing the steps (127 atoms): 1,584 s on 16 vCPUs (AMD EPYC).", "r²SCAN+rVV10 single point on a slab in our DFT code, with a search for lower electronic states, 2 runs (108 to 127 atoms): 278 to 439 s each on 16 vCPUs (AMD EPYC).", "optB88-vdW single point on a slab in our DFT code, with a search for lower electronic states, 2 runs (108 to 127 atoms): 90 to 113 s each on 16 vCPUs (AMD EPYC).", "RPBE single point on a slab in our DFT code, with a search for lower electronic states, 2 runs (108 to 127 atoms): 76 to 88 s each on 16 vCPUs (AMD EPYC).", "rev-vdW-DF2 force constants of an adsorbate by finite differences in our DFT code, 4 runs (127 atoms): 902 to 1,414 s each on 16 vCPUs (AMD EPYC)."]}